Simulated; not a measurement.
{"formula": "Ca2LaCu2Al7", "space_group": "R-3m", "property": "Bader charges", "method": {"name": "r²SCAN, with Bader's analysis of the density", "program": "our DFT code", "known_error": "In our tests on over 100 crystals, our DFT code's and VASP's mean charges of an element differed by 0.01 e in the median, and by about 0.3 e at most, in perchlorates, where our DFT code's match a calculation with all the electrons."}, "notes": ["Sites are numbered by element in the order of the structure's list, and are given only where an element's atoms differ by 0.05 e or more.", "A Bader charge is not an oxidation state: in a salt it's usually smaller, and in an alloy it also counts how the atoms share the space.", "Our own script averages the atoms' charges, and gives any maximum of the density on a bond between two like atoms of a non-metal or metalloid to those atoms.", "Electrons between the atoms, as in an electride, count as an atom's unless the density has a maximum there."], "structure": {"cell": {"a": 5.576, "c": 25.867}, "sites": [["Ca", "6c", 0, 0, 0.1428], ["La", "3a", 0, 0, 0], ["Cu", "6c", 0, 0, 0.3353], ["Al", "3b", 0, 0, 0.5], ["Al", "18h", 0.1645, 0.8355, 0.2557]], "relaxed_in": "r²SCAN", "starting_structure": "a calculated one from the Open Quantum Materials Database"}, "values": {"mean_charges_e": {"Ca": 1.26, "La": 1.39, "Cu": -1.57, "Al": -0.11}, "charges_of_unlike_sites_e": {"Al1": -0.54, "Al2": -0.04}, "mean_basin_volumes_Å3": {"Ca": 14.3, "La": 22.6, "Cu": 20.9, "Al": 19.9}}, "ground_state": {"method": "r²SCAN", "program": "our DFT code", "energy_above_hull_meV_per_atom": 7, "magnetic_order": "none"}, "run_times": {"this_property": ["Our DFT code, r²SCAN single point with Bader charges (12 atoms, 392 k-points): 47 s on 4 vCPUs (AMD EPYC)."]}}